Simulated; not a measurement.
{"formula": "GdC2", "space_group": "I4/mmm", "property": "relaxed structure and ground state", "method": {"name": "r²SCAN0", "program": "dft", "in_general": "The crystal is relaxed with density functional theory in a plane-wave PAW code, using r²SCAN0, a hybrid of r²SCAN with a quarter of exact exchange, with spin. DFT starts from a learned potential's guess (PET-MAD or PET-OMat) where that lies near the starting structure, and from the starting structure too where the guess goes far. A few collinear magnetic orders are tried wherever a moment survives, and the relaxation keeps the starting symmetry unless such an order lowers it. All this is at 0 K, for perfectly ordered crystals, without zero-point energy, spin–orbit coupling, a Hubbard U or long-range dispersion forces. Here r²SCAN relaxes each crystal first and searches its magnetic orders. r²SCAN0 then relaxes it again on a coarser k-mesh, and its energy is corrected to the usual mesh by the change that r²SCAN shows between the two. In HSE06, where we tested it, that leaves an error of about 2 meV per atom in an insulator, and up to 20 in a metal. Where both functionals give a crystal no moments and a gap of over 0.15 eV, and r²SCAN shows that the coarser mesh displaces its structure, that is corrected in the same way."}, "notes": ["r²SCAN0 began from r²SCAN's result, and ran on a coarser k-mesh. Its energy is corrected to the usual mesh by the change that r²SCAN shows between the two, which in a metal leaves it uncertain by 5 to 20 meV per atom."], "values": {"volume_Å3_per_atom": 14.51, "density_g_per_cm3": 6.92, "formation_energy_eV_per_atom": -0.252, "band_gap_eV": 0.0, "magnetic_order": "antiferromagnetic", "net_spin_moment_μB_per_formula_unit": 0.0, "largest_atomic_spin_moment_μB": 7.0}, "structure": {"cell": {"a": 3.731, "c": 6.254}, "sites": [["Gd", "2a", 0, 0, 0], ["C", "4e", 0, 0, 0.3976]], "relaxed_in": "r²SCAN0", "starting_structure": "a calculated one from the Materials Project", "before_relaxation": {"space_group": "I4/mmm", "cell": {"a": 3.723, "c": 6.265}, "sites": [["Gd", "2a", 0, 0, 0], ["C", "4e", 0, 0, 0.3968]]}}, "notes_on_the_results": {"notes": ["Relaxed GdC₂: space group I4/mmm, 3 atoms in the primitive cell, 14.51 Å³ per atom, 6.92 g/cm³", "Neighbours: Gd has 10 C (2 at 2.49 and 8 at 2.71 Å) and 4 Gd at 3.73 Å. C has 1 C at 1.28 Å and 5 Gd (1 at 2.49 and 4 at 2.71 Å).", "Formation energy: −0.252 eV per atom, from hcp Gd (space group P6_3/mmc, antiferromagnetic in the lowest state that our search found in r²SCAN0, unlike the real metal) and graphite (space group P6_3/mmc).", "Magnetism: undecided, since r²SCAN0 can't rank its best parallel and opposed orders. The results here are for the one that is antiferromagnetic, with no net moment. Spins are parallel out to 3.73 Å, and opposed in all of the Gd–Gd pairs at 4.09 Å and in none at 5.28 Å. The spins form alternating (001) layers, 3.1 Å apart. The moments within atomic spheres, whose radii are about 0.4 of each atom's shortest bond and so grow with it, are Gd ±7.00 μB. r²SCAN searched the magnetic orders from seven collinear starts, and its best with opposed spins was then relaxed in r²SCAN0, as were parallel spins. In r²SCAN0 it lies 22 meV per Gd below them, give or take 60 on these k-meshes, which is too little to rank them. The order that can't be ranked against this one has a net moment. In r²SCAN itself, the best order with opposed spins lies 20 meV per Gd below parallel spins.", "r²SCAN had relaxed the crystal to 14.48 Å³ per atom.", "Band gap (r²SCAN0): none, so it is a metal."]}, "run_times": {"this_calculation": ["r²SCAN single point, 14 runs (spin-polarised): from 5 s (3 atoms, 200 k-points) to 24 s (12 atoms, 216 k-points, light settings) on 4 vCPUs, summing to 2.6 min.", "r²SCAN single point (6 atoms, 2,744 k-points, spin-polarised): 8 s on 16 vCPUs (AMD EPYC).", "r²SCAN relaxation, 3 runs (spin-polarised): from 7 s (3 atoms, 800 k-points, 5 steps) to 33 s (3 atoms, 5,488 k-points, 5 steps) on 4 vCPUs, summing to 51 s.", "r²SCAN0 single point, 4 runs (spin-polarised): from 71 s to 1.7 min (both of those: 3 atoms, 864 k-points) on 16 vCPUs, summing to 6.0 min.", "PBEsol+U single point, 4 runs (spin-polarised): from 3 s (6 atoms, 32 k-points) to 3 s (3 atoms, 75 k-points) on 4 vCPUs (AMD EPYC), summing to 12 s.", "PBEsol+U search for the lowest filling of the orbitals, 2 runs (spin-polarised, light settings): 1 s (3 atoms, 75 k-points) and 2 s (6 atoms, 32 k-points) on 4 vCPUs (AMD EPYC).", "r²SCAN0 relaxation, 2 runs (spin-polarised, 5 steps): 4.7 min (3 atoms, 864 k-points) and 4.8 min (6 atoms, 432 k-points) on 16 vCPUs (AMD EPYC).", "Together these used 4.4 vCPU-hours."]}}